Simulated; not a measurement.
{"step": "AlH(CH3)Cl* → AlH(CH3)* + Cl*", "face": "θ-CuAl₂(001)", "about": "Part of a network of reactions for the thermal atomic layer deposition of CuAl2 on itself. The slab was cut from the crystal at rev-vdW-DF2's lattice (a = 6.044, c = 4.870 Å), and is 7.1 Å thick, with its lowest 55% of atoms held and Al outermost. In rev-vdW-DF2 it had the lowest surface energy of 29 endings of 9 low-index faces that aren't polar, each in its smallest cell, at chemical potentials midway between those of the film's equilibria with its two neighbouring solids. In rev-vdW-DF2's tests of this slab with Cl, CO and an adatom, a finer k-mesh than the energies' moved an energy of adsorption by up to 0.07 eV (5.8%), a wider cell (where the site was the same) by 0.02 eV (1.8%), and more held layers by 0.10 eV (8.0%), where the percentages are of those energies' mean size. The film is taken to be this form of the crystal, though it may grow in another, or be amorphous.", "method": "Plane-wave PAW DFT in our DFT code. rev-vdW-DF2 made the structures and vibrations, from starts that learned potentials proposed, and r²SCAN+rVV10, optB88-vdW and RPBE are single points on those structures. optB88-vdW is close kin to rev-vdW-DF2, so their agreement shows little, and RPBE has no dispersion, so it binds large fragments too weakly. A star marks what is adsorbed. Each fragment is alone in its cell on a clean face, where a film that grows is crowded and rough. Energies are electronic, with no zero-point energy unless they say so. The slab is Al64Cu24, with its lowest 48 atoms held, in a cell of 1.46 nm² by 25 Å, with a dipole correction. Its k-mesh is 3×3 for structures and 3×3 for energies, which are extrapolated from a Gaussian smearing of 0.2 eV. Each energy had a search for lower electronic states. rev-vdW-DF2's also tested for a magnet, and the other methods have spin only where it found one. Wavenumbers are with the slab held still, so by the reduced mass the stretch of a bond to one of its atoms is too low, by up to about half where that atom is much the lighter. Reactants and products are each at their lowest found, and apart, from runs that aren't among those timed here. Free molecules and solids were relaxed in rev-vdW-DF2 too, in cells and meshes of their own, and each method has one cutoff for them and the slab. Atoms count as bonded within 1.22 times the sum of their covalent radii plus 0.1 Å, and hollows of different stacking aren't told apart.", "search": "The learned potential PET-MAD began 18 scans and 40 guesses with the bonds half made, and refined the lowest, which it also tried at 24 other places. Another learned potential climbed from 32 copies of the lowest tops. DFT tried 4 of the lowest paths, and a lower one may exist. Moves between sites and conformers are taken to be faster than the step. One calculator jumped between all these structures, which is the likely cause of any warning on its trajectory's energy.", "known_errors": ["Against 15 barriers of small molecules on Ru, Rh, Ir and NiAl, derived from measurements (three are those of functionals that match molecular beams, one of them RPBE), the mean absolute error was 0.41 eV (46% of the mean size) in rev-vdW-DF2, 0.50 (55%) in r²SCAN+rVV10, 0.35 (39%) in optB88-vdW and 0.16 (18%) in RPBE. On average rev-vdW-DF2 put the 7 from the gas 0.56 eV (77%) too low, the 5 splittings on the surface 0.29 eV (31%) too low and the 3 recombinations 0.28 eV (22%) too high. In rev-vdW-DF2, 29 differences between them of over 0.2 eV (0.87 on average) were 58% off, and 86% had the right sign. So rev-vdW-DF2 missed our pass mark (0.2 eV and 25%, with differences under 50% off and 85% right in sign). RPBE met it. Trends between faces are barely tested. No measured case had a halogen, a precursor or a large ligand, or was on Mo or a silicide.", "In all 26 whole reactions that were checked against tabulated enthalpies (of metal halides, carbonyls and RuO₄), all four methods put the way from the gaseous precursor to the film too far uphill, by a mean 1.6 to 1.9 eV a molecule (47% to 57% of the mean size). Their spread doesn't show this error, and how it's shared among the steps is unknown.", "A random 162 steps were searched again on PET-MAD alone, about three times as hard and from another seed. In rev-vdW-DF2 its top was over 0.1 eV lower (about 14% of a typical barrier) in 24, and that much higher in 11. Only 10 of the lower ones were converged saddles that lead to the products, and those were at most 0.5 eV lower.", "As a test of the program alone, VASP made r²SCAN+rVV10 single points on the same structures for 1099 steps of smaller fragments without spin. Its barriers differed from our DFT code's by a mean 0.004 eV (0.6% of their mean size), and by at most 0.03."], "outcome": "The top is a saddle that was converged on DFT's forces, with a negative curvature along its mode. DFT relaxations from its two sides gave the structures before and after it. Those could stop at 0.05 eV/Å, so either may be a shelf and no true minimum.", "top_above_the_reactants_eV": {"rev-vdW-DF2": 0.24, "r²SCAN+rVV10": 0.37, "optB88-vdW": 0.22, "RPBE": 0.19, "range": "0.18 eV, 71% of their mean size (0.15 eV without RPBE)"}, "top_above_the_free_molecule_eV": {"rev-vdW-DF2": -1.51, "r²SCAN+rVV10": -1.58, "optB88-vdW": -1.56, "RPBE": -0.99, "range": "0.59 eV, 42% of their mean size (0.07 eV without RPBE)", "signs": "agree"}, "reaction_energy_eV": {"rev-vdW-DF2": 0.14, "r²SCAN+rVV10": 0.29, "optB88-vdW": 0.06, "RPBE": 0.02, "range": "0.27 eV, 212% of their mean size (0.23 eV without RPBE)", "signs": "too near zero to tell"}, "rates": {"about": "By transition-state theory, at kT/h over the highest in free energy of the top and the two sides, with no tunnelling, diffusion or count of equivalent paths. Where two fragments meet, a constant is per site, and is to be multiplied by both coverages. The adsorbate's atoms vibrate harmonically on a rigid slab, with imaginary modes and those under 50 cm⁻¹ raised to that, which understates the entropy of what is loosely bound.", "°C": [200, 300, 400], "forward": {"rev-vdW-DF2_zero_point_change_to_the_top_eV": -0.02, "rev-vdW-DF2_prefactor_over_the_top_at_300_°C_per_s": "7.0e+12", "log10_rate_constant_per_s": {"rev-vdW-DF2": [10.5, 10.9, 11.2], "r²SCAN+rVV10": [9.1, 9.8, 10.3], "optB88-vdW": [10.7, 11.1, 11.4], "RPBE": [11.0, 11.4, 11.6], "range": [1.9, 1.6, 1.3], "range_without_RPBE": [1.6, 1.3, 1.1]}}, "backward": {"rev-vdW-DF2_zero_point_change_to_the_top_eV": -0.01, "rev-vdW-DF2_prefactor_over_the_top_at_300_°C_per_s": "3.5e+12", "log10_rate_constant_per_s": {"rev-vdW-DF2": [11.6, 11.8, 11.9], "r²SCAN+rVV10": [11.8, 11.9, 12.0], "optB88-vdW": [10.9, 11.2, 11.4], "RPBE": [10.8, 11.1, 11.3], "range": [1.0, 0.8, 0.7], "range_without_RPBE": [0.9, 0.7, 0.6]}}, "from_the_gas": {"about": "Of an ideal gas that is trapped at every collision, and then either leaves or takes this step, on 15 sites a nm².", "collisions_per_site_and_s_at_10_Pa": [9100.0, 8300.0, 7600.0], "log10_chance_per_collision": {"rev-vdW-DF2": [0.0, 0.0, 0.0], "r²SCAN+rVV10": [0.0, 0.0, 0.0], "optB88-vdW": [0.0, 0.0, 0.0], "RPBE": [0.0, 0.0, 0.0], "range": [0.0, 0.0, 0.0], "range_without_RPBE": [0.0, 0.0, 0.0]}}}, "in_rev-vdW-DF2": {"apart": {"AlH(CH3)Cl*": "Al to 2 Al; Cl to 1 Al; H to 1 Al", "AlH(CH3)*": "Al to 3 Al; H to 1 Al", "Cl*": "Cl to 1 Al"}, "along_the_path": {"before": {"eV_against_the_top_on_the_structures_mesh": -0.25, "parting_Al1–Cl6_Å": 2.28, "bonded": "Al to 2 Al; Cl to 1 Al; H to 1 Al"}, "top": {"eV_against_the_top_on_the_structures_mesh": 0.0, "parting_Al1–Cl6_Å": 3.05, "bonded": "Al to 3 Al; Cl to 1 Al; H to 1 Al"}, "after": {"eV_against_the_top_on_the_structures_mesh": 0.0, "parting_Al1–Cl6_Å": 3.26, "bonded": "Al to 3 Al; Cl to 1 Al; H to 1 Al"}}, "at_the_top": {"bonds_to_the_slab_Å": {"Al1–Al(s)": [2.69, 2.7, 2.7], "Cl6–Al(s)": [2.23], "H7–Al(s)": [1.74]}, "own_bonds_Å": {"Al1–C2": 1.96, "C2–H3": 1.1, "C2–H4": 1.1, "C2–H5": 1.1, "Al1–H7": 1.76}, "bader_charge_e": -1.02, "bader_charges_e": {"Al1": 1.35, "C2": -0.71, "H3": 0.02, "H4": 0.01, "H5": 0.01, "Cl6": -0.84, "H7": -0.85}, "work_function_eV": {"clean": 4.06, "with_it": 4.34}, "largest_move_of_a_slab_atom_Å": 0.39, "wavenumbers_cm-1": "16i 54 58 66 93 117 168 195 262 561 620 638 649 1160 1199 1285 1394 1398 2934 3014 3030", "structure_Å": "Al1 0.00 0.00 2.20; C2 -0.26 0.34 4.12; H3 -0.44 -0.59 4.67; H4 -1.13 1.00 4.26; H5 0.62 0.85 4.54; Cl6 -2.21 -2.08 2.49; H7 0.75 -1.56 1.87; Al(s) 0.54 -1.65 0.14; Al(s) 1.34 1.42 0.33; Al(s) -1.45 0.39 -0.03; Al(s) -2.56 -2.49 0.33"}}, "notes": ["No barrier was sought between the gas and its adsorbed state."], "run_times": ["a search for a fragment's poses with the learned potential PET-MAD (95 atoms): 606 s on 16 vCPUs (AMD EPYC).", "a search for a step's saddles with the learned potential PET-MAD (95 atoms): 585 s on 16 vCPUs (AMD EPYC).", "rev-vdW-DF2 search for a saddle and its ends in our DFT code, with the learned potential PET-MAD choosing the steps, 2 runs (95 atoms): 426 to 1,112 s each on 16 vCPUs (AMD EPYC).", "rev-vdW-DF2 relaxation of a slab in our DFT code (88 atoms): 45 s on 16 vCPUs (AMD EPYC).", "rev-vdW-DF2 single point on a slab in our DFT code, with a search for lower electronic states, 3 runs (88 to 95 atoms): 29 to 333 s each on 16 vCPUs (AMD EPYC).", "r²SCAN+rVV10 single point on a slab in our DFT code, with a search for lower electronic states, 2 runs (88 to 95 atoms): 112 to 240 s each on 16 vCPUs (AMD EPYC).", "optB88-vdW single point on a slab in our DFT code, with a search for lower electronic states, 2 runs (88 to 95 atoms): 32 to 94 s each on 16 vCPUs (AMD EPYC).", "RPBE single point on a slab in our DFT code, with a search for lower electronic states, 2 runs (88 to 95 atoms): 34 to 76 s each on 16 vCPUs (AMD EPYC).", "searches for saddles and their ends with a learned potential, and not DFT (95 atoms): 22 s on one shared H100.", "rev-vdW-DF2 force constants of an adsorbate by finite differences in our DFT code, 2 runs (95 atoms): 502 to 794 s each on 16 vCPUs (AMD EPYC)."]}